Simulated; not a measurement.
{"formula": "BaFe2O4", "space_group": "P6_322", "property": "relaxed structure and formation energy", "method": {"name": "r²SCAN+U (U = 2.5 eV on Fe)", "program": "dft", "known_error": "On oxides and halides with a U in our tests, it missed measured formation enthalpies by 0.03 eV per atom and volumes by 1% on average. Its competing phases and elements may have used any of our builds. Put on one zero, their energies agreed within 0.13 meV per atom in nine of ten, but about one magnetic run in fifty ended in another state."}, "notes": ["A learned potential took the relaxation's first steps, and DFT finished it. No distortion of lower symmetry was looked for, except any that an order of spins or orbitals brings, so the crystal may be unstable against one.", "The hull is built from a list of measured and predicted phases of these elements, in the same method. Most of those were relaxed by a learned potential and then loosely by DFT, which in a few left the potential's cell as it was.", "The energies of the metals with a U, and of O₂, F₂ and Cl₂, each have a shift that is fitted to measured formation enthalpies.", "A label such as O1 counts that element's sites, in the structure's order.", "The formation energy is relative to bcc Ba, Fe's fitted energy and O₂'s fitted energy.", "The relaxed crystal is itself among the listed phases, one from the Materials Project.", "In our tests on oxides, the gap in r²SCAN with a U missed measured ones by 0.5 eV on average, and was about as often too wide as too narrow.", "r²SCAN+U can choose the wrong magnetic order, or give one to a crystal that really has none."], "structure": {"cell": {"a": 5.399, "c": 9.04}, "sites": [["Ba", "2b", 0, 0, 0.25], ["Fe", "4f", "1/3", "2/3", 0.0469], ["O", "2c", "1/3", "2/3", 0.25], ["O", "6g", 0.328, 0, 0]], "relaxed_in": "r²SCAN+U (U = 2.5 eV on Fe)", "before_relaxation": {"source": "a calculated one from the Materials Project", "space_group": "P6_322", "cell": {"a": 5.505, "c": 9.245}, "sites": [["Ba", "2b", 0, 0, 0.25], ["Fe", "4f", "1/3", "2/3", 0.0477], ["O", "2c", "1/3", "2/3", 0.25], ["O", "6g", 0.3278, 0, 0]]}}, "values": {"formation_energy_eV_per_atom": -2.142, "energy_above_hull_meV_per_atom": 31, "band_gap_eV": 3.61, "gap_is_direct": false, "least_direct_gap_eV": 3.72, "density_g_per_cm3": 4.56, "volume_Å3_per_atom": 16.3, "magnetic_order": "antiferromagnetic", "kind_of_order_is_decided_in_this_method": true, "net_moment_μB_per_formula_unit": 0.0, "dimensions_of_bonding": 3, "is_polar": false, "nearest_neighbours_Å": {"Fe–O": 1.84, "Ba–O": 2.87}, "neighbours": {"Ba": "9 O (6 at 2.87 and 3 at 3.12 Å)", "Fe": "4 O (1 at 1.84 and 3 at 1.86 Å) [FeO₄ tetrahedron, angles 103 to 115°]", "O1": "2 Fe at 1.84 Å (180° apart) and 3 Ba at 3.12 Å", "O2": "2 Fe at 1.86 Å (120° apart) and 2 Ba at 2.87 Å"}, "shortest_distances_of_other_pairs_Å": {"Fe–Fe": 3.23, "Ba–Fe": 3.62}, "lowest_mixture_of_other_formulas": [{"formula": "BaFe4O7", "space_group": "P6_3/m", "share_of_atoms": 0.571, "formation_energy_eV_per_atom": -1.986, "structure_is_from": "the Materials Project"}, {"formula": "Ba2Fe2O5", "space_group": "P2_1/c", "share_of_atoms": 0.429, "formation_energy_eV_per_atom": -2.365, "structure_is_from": "the Materials Project"}], "energy_above_that_mixture_meV_per_atom": 7}, "measured": ["Measured on BaFe2O4 (hexagonal, P63/mmc): density 4.78 g/cm³ (298 K, X-ray).", "Measured on BaFe2O4 (Cmc21): volume 15.40 Å³/atom (diffraction).", "Measured on BaFe2O4 (Cmc21): volume 15.47 Å³/atom (diffraction)."], "notes_on_the_results": {"notes": ["Through its 9 O, Ba shares faces with 2 Ba, edges with 6 Fe, and corners with 6 Ba and 6 Fe. Through its 4 O, Fe shares edges with 3 Ba, and corners with 3 Ba and 4 Fe (Fe–O–Fe 120 to 180°).", "The crystal lies 31 meV per atom above another structure of this formula, one from the Materials Project in space group Cmc2_1. That structure has a formation energy of −2.172 eV per atom and 15.6 Å³ per atom, and is listed with 28 atoms in its primitive cell. On its own mesh of k-points, that structure's gap is 3.6 eV in r²SCAN+U (a full calculation may find another magnetic order, and a gap that differs by about 1 eV). The Materials Project or the COD lists a sample in that space group.", "Occupations of the d shells' natural orbitals, out of 1 for each spin, with U = 2.5 eV on Fe: Fe, majority 0.99 × 4, 0.98 and minority 0.24, 0.23 × 2, 0.14 × 2.", "The band gap is indirect, from K to Γ. The least direct gap lies at a point near k = (0.35, 0.31, 0.36). Here k is in the reciprocal axes of the conventional cell."]}, "run_times": {"relaxation_and_ground_state": ["r²SCAN+U single point, 11 runs (14 atoms): from 12 s (75 k-points, spin-polarised, light settings) to 43 s (196 k-points, spin-polarised) on 4 vCPUs (AMD EPYC), summing to 3.9 min.", "r²SCAN+U single point, 4 runs (28 atoms, 54 k-points, spin-polarised, light settings): 18 to 20 s each on 16 vCPUs (AMD EPYC), summing to 76 s.", "r²SCAN+U relaxation, 2 runs (14 atoms, 75 k-points, spin-polarised): 13 s (6 steps) and 14 s (5 steps) on 16 vCPUs (AMD EPYC).", "r²SCAN+U single point with band energies, 3 runs (14 atoms, 196 k-points, spin-polarised): from 26 s (bands at 48 k-points) to 30 s (bands at 61 k-points) on 16 vCPUs (AMD EPYC), summing to 83 s.", "Together these used 65 vCPU-minutes."]}}